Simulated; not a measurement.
{"formula": "C15H10N2OS", "space_group": "P-1", "property": "band gap", "method": {"name": "HSE06, without phonons or spin–orbit coupling, but for the values that name the coupling", "program": "dft", "known_error": ""}, "notes": ["HSE06's band edges were sought on its k-mesh, at points where the ground state's bands lie at or near their edges, and where its own levels pointed to a narrower gap. So a place that symmetry doesn't fix is usually taken from those bands, and is only rough.", "Coordinates of k are in the reciprocal axes of the conventional cell."], "structure": {"cell": {"a": 7.4, "b": 8.389, "c": 11.307, "alpha": 99.73, "beta": 94.16, "gamma": 116}, "sites": [["C", "2i", 0.0223, 0.0698, 0.3328], ["C", "2i", 0.0437, 0.2788, 0.5167], ["C", "2i", 0.1345, 0.1926, 0.4452], ["C", "2i", 0.1526, 0.3991, 0.6278], ["C", "2i", 0.1676, 0.5846, 0.8607], ["C", "2i", 0.1842, 0.4612, 0.9243], ["C", "2i", 0.2359, 0.7664, 0.9165], ["C", "2i", 0.2315, 0.2309, 0.0609], ["C", "2i", 0.2703, 0.5234, 0.0469], ["C", "2i", 0.3198, 0.8244, 0.0398], ["C", "2i", 0.3356, 0.2242, 0.4842], ["C", "2i", 0.3384, 0.7056, 0.1049], ["C", "2i", 0.3519, 0.431, 0.6662], ["C", "2i", 0.4302, 0.1381, 0.4118], ["C", "2i", 0.4415, 0.3444, 0.5957], ["H", "2i", 0.1118, 0.7504, 0.5147], ["H", "2i", 0.0699, 0.1585, 0.0215], ["H", "2i", 0.1267, 0.3199, 0.8788], ["H", "2i", 0.2236, 0.8599, 0.8649], ["H", "2i", 0.2602, 0.1695, 0.1328], ["H", "2i", 0.3227, 0.2254, -0.0099], ["H", "2i", 0.375, 0.9653, 0.0857], ["H", "2i", 0.4055, 0.7527, 0.2002], ["H", "2i", 0.4371, 0.5219, 0.7524], ["H", "2i", 0.4039, 0.6294, 0.3733], ["O", "2i", 0.2875, 0.4147, 0.1185], ["N", "2i", 0.0673, 0.0306, 0.7587], ["N", "2i", 0.4887, 0.9295, 0.6464], ["S", "2i", 0.0299, 0.5059, 0.7105]], "relaxed_in": "r²SCAN+rVV10", "starting_structure": "a measured one from the Crystallography Open Database"}, "values": {"band_gap_eV": 2.92, "gap_type": "indirect", "valence_top_at": "zone-boundary point k = (0, 0, 0.5)", "conduction_bottom_at": "zone-boundary point k = (0.5, 0, 0)", "least_direct_gap_eV": 3.04, "least_direct_gap_at": "near k = (0.28, 0.03, −0.38)", "band_gap_with_spin_orbit_eV": 2.92}, "ground_state": {"method": "r²SCAN+rVV10", "program": "dft", "energy_above_hull_meV_per_atom": 295, "band_gap_eV": 2.24, "magnetic_order": "none"}, "notes_on_the_results": {"notes": ["Spin–orbit coupling doesn't change the gap in r²SCAN on this structure, and so is taken not to change HSE06's.", "The remaining notes are on the crystal's structure and ground state.", "Its volume ends 8% smaller than in the measured structure from which it began. The calculation leaves out thermal and zero-point expansion."]}, "run_times": {"this_property": ["HSE06 single point with band energies (58 atoms, 18 k-points, bands at 7 k-points): 43 s on 32 vCPUs (Intel Xeon).", "r²SCAN single point, 2 runs (58 atoms): 12 s (75 k-points) and 15 s (18 k-points) on 16 vCPUs.", "r²SCAN single point with band energies, 3 runs (58 atoms, 18 k-points): from 10 s (bands at 30 k-points) to 18 s (bands at 44 k-points) on 16 vCPUs (AMD EPYC), summing to 46 s.", "r²SCAN+SOC single point with band energies (58 atoms, 18 k-points, with a search for the band edges over many further k-points): 22 s on 16 vCPUs (AMD EPYC).", "Together these used 48 vCPU-minutes.", "Of these, the runs added for a study of the band edges with spin–orbit coupling (methods run: r²SCAN, r²SCAN+SOC) used 25 vCPU-minutes.", "A calculation may also rest on runs that weren't added for it."]}}